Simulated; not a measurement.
{"formula": "Hf2CuB2", "space_group": "Cmmm", "property": "Bader charges", "method": {"name": "r²SCAN, with Bader's analysis of the density", "program": "our DFT code", "known_error": "In our tests on over 100 crystals, our DFT code's and VASP's mean charges of an element differed by 0.01 e in the median, and by about 0.3 e at most, in perchlorates, where our DFT code's match a calculation with all the electrons."}, "notes": ["A Bader charge is not an oxidation state: in a salt it's usually smaller, and in an alloy it also counts how the atoms share the space.", "Our own script averages the atoms' charges, and gives any maximum of the density on a bond between two like atoms of a non-metal or metalloid to those atoms.", "Electrons between the atoms, as in an electride, count as an atom's unless the density has a maximum there.", "The values leave out spin–orbit coupling."], "values": {"mean_charges_e": {"Hf": 1.59, "Cu": -0.93, "B": -1.12}, "mean_basin_volumes_Å3": {"Hf": 12.9, "Cu": 16.6, "B": 10.4}}, "structure": {"cell": {"a": 3.135, "b": 11.626, "c": 3.473}, "sites": [["Hf", "4i", 0, 0.1363, 0], ["Cu", "2c", 0.5, 0, 0.5], ["B", "4j", 0, 0.287, 0.5]], "relaxed_in": "r²SCAN", "starting_structure": "a calculated one from the Open Quantum Materials Database"}, "ground_state": {"method": "r²SCAN", "program": "our DFT code", "energy_above_hull_meV_per_atom": 40, "magnetic_order": "none"}, "run_times": {"this_property": ["Our DFT code, r²SCAN single point with Bader charges (5 atoms, 1,512 k-points): 28 s on 4 vCPUs (AMD EPYC)."]}}